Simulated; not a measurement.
{"formula": "LiFe2Cl6", "space_group": "C2", "property": "effective masses", "method": {"name": "r²SCAN+U+rVV10 without spin–orbit coupling or phonons, as the bare bands' conductivity masses, averaged over each edge's carriers at 300 K", "program": "The DFT code and BoltzTraP2 26.3.1"}, "notes": ["A carrier's mass is the harmonic mean over directions.", "The distance to the next band is the least at one k-point, among the states within 0.1 eV of the edge.", "The moments are held in their order, which a real crystal may have lost at 300 K. Another order, even of nearly the same energy, can halve or double a heavy mass.", "Values are capped at 50 mₑ. A heavier mass is only rough, and the interpolation's noise can make it far too light.", "These masses can depend strongly on the U, and with the same U two codes differed by a quarter in one of our tests. Real carriers in such a crystal may hop as small polarons, which are left out.", "Coordinates of k are in the reciprocal axes of the conventional cell.", "The remaining notes are on the crystal's structure and ground state.", "In our tests on five chlorides and bromides, the gap in r²SCAN with a U was up to 1.5 eV too narrow.", "r²SCAN+U+rVV10 can choose the wrong magnetic order, or give one to a crystal that really has none.", "With a U, an order of the d orbitals can distort a crystal far more than it really does."], "caution": "Some of these results are doubtful; see the notes after them.", "values": {"electron_mass_mₑ": 21, "electron_masses_by_direction_mₑ": {"along c": 7.5, "normal to the bc plane": "over 50", "along b": "over 50"}, "electron_density_of_states_mass_mₑ": 14, "effective_density_of_conduction_states_at_300_K_per_cm3": 1.2e+21, "conduction_bottom_at": "zone-boundary point k = (0, 0, 0.5)", "distance_to_the_next_conduction_band_of_its_spin_eV": 0.02, "hole_mass_mₑ": 34, "hole_masses_by_direction_mₑ": {"along c": 12, "normal to the bc plane": "over 50", "along b": "over 50"}, "hole_density_of_states_mass_mₑ": 16, "effective_density_of_valence_states_at_300_K_per_cm3": 1.6e+21, "valence_top_at": "zone-boundary point k = (1, 0, 0)", "distance_to_the_next_valence_band_of_its_spin_eV": 0.71}, "structure": {"cell": {"a": 12.239, "b": 11.048, "c": 6.395, "beta": 100.33}, "sites": [["Li", "2a", 0, 0, 0], ["Li", "2b", 0, 0.2004, 0.5], ["Fe", "4c", 0.1934, 0.5137, 0.5541], ["Fe", "4c", 0.2063, 0.7016, 0.0466], ["Cl", "4c", 0.1076, 0.1795, 0.8616], ["Cl", "4c", 0.1183, 0.8541, 0.8618], ["Cl", "4c", 0.1238, 0.0177, 0.3776], ["Cl", "4c", 0.1286, 0.353, 0.3743], ["Cl", "4c", 0.1286, 0.6773, 0.3662], ["Cl", "4c", 0.1311, 0.5202, 0.8625]], "relaxed_in": "r²SCAN+U+rVV10 (U = 2.5 eV on Fe)", "starting_structure": "a calculated one from the Alexandria database"}, "ground_state": {"method": "r²SCAN+U+rVV10", "program": "dft", "energy_above_hull_meV_per_atom": 74, "magnetic_order": "antiferromagnetic", "kind_of_order_is_decided_in_this_method": false}, "notes_on_the_results": {"notes": ["Electrons, whose edge lies at the zone-boundary point k = (0, 0, 0.5): 7.49 mₑ along c, 240 normal to the bc plane and 260 along b, with a harmonic mean of 21.2. Their density-of-states mass, with all bands and valleys, is 13.5 mₑ. At the edge's own wavevector, the next band of its spin lies 0.10 eV higher. Among the states within 0.1 eV of the edge, that vertical distance falls to about 0.02 eV.", "Holes, whose edge lies at the zone-boundary point k = (1, 0, 0): 12.1 mₑ along c, 410 normal to the bc plane and 450 along b, with a harmonic mean of 34.4. Their density-of-states mass, with all bands and valleys, is 16.0 mₑ. At the edge's own wavevector, the next band of its spin lies 0.73 eV lower. Among the states within 0.1 eV of the edge, that vertical distance falls to about 0.71 eV.", "The remaining notes are on the crystal's structure and ground state.", "The crystal's relaxation moved far from the starting structure.", "The crystal's relaxation began in space group C2/c with 18 atoms in the primitive cell, and didn't keep that symmetry.", "The magnetic order is undecided, since the lowest states are too close to rank with confidence.", "The gap depends on the order: in r²SCAN+U+rVV10 and on the same k-points, another state, with a net moment of 1.0 μB per formula unit, has a gap that is 0.05 eV narrower."], "on_the_method": {"known_error": "We have no test on magnets or on bands as narrow as its electrons' and holes', whose masses depend strongly on the functional and the U, and whose real carriers often hop as small polarons."}}, "run_times": {"this_property": ["r²SCAN+U+rVV10 single point with band energies, 4 runs (18 atoms, 90 k-points, spin-polarised): from 1.9 min (bands at 74 k-points) to 3.0 min (bands at 320 k-points) on 16 vCPUs (Intel Xeon), summing to 9.5 min.", "BoltzTraP2, band interpolation and Boltzmann transport (18 atoms, 12 bands, 176 irreducible k-points): 4 s on 4 vCPUs (AMD EPYC).", "Together these used 2.5 vCPU-hours."]}}